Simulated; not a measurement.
{"formula": "PdH2I8", "space_group": "P-1", "property": "orbital make-up of the electronic states", "method": {"name": "r²SCAN+rVV10, with Löwdin's projections of the states", "program": "our DFT code", "known_error": "In our tests on 61 crystals, our DFT code and VASP agreed within 0.05 eV on a centre and 1 point on a share nine times in ten, but another choice of orbitals often changes a share by 10 to 60% of itself, and typically moves a centre by 0.1 eV, or by 0.3 for an early metal's d and 0.7 for a metal's p."}, "notes": ["Our DFT code projects the states on free atoms' orbitals, made orthogonal by Löwdin's method, and our own script averages over energy, so counts and shares are approximate.", "A shell's centre is the mean energy of the middle 80% of its filled states, over all its element's atoms, and its marks are the means around their 10% and 90% points. Its count includes its share of the bonds, so a formally empty shell has one too.", "Energies are from the valence-band top, and states are counted down to −12 eV, or −17 for I 5p. A shell may have gaps between its marks, so its centre is a mean and needn't be a level. Weight in a distant band can pull a mark far out, and the centre too.", "The shares of the highest filled and the lowest empty state are means over any states that are degenerate with them. Those within 0.3 eV can differ, since a flatter band nearby can outweigh that state.", "The rest of the states lies in shells that aren't named, such as most elements' outer s, or in no orbital, as between the atoms. Most metals' empty p shells aren't projected on, so their neighbours' counts and shares take in part of that weight.", "These states are calculated without spin–orbit coupling, which would split I 5p.", "The remaining notes are on the crystal's structure and ground state.", "In our tests on compounds of Rh, Ir, Pd, Pt or Au with oxygen or a halogen, the gap in r²SCAN+rVV10 was typically 30 to 50% narrower than HSE06's, which may itself be too wide.", "With spin–orbit coupling a gap in r²SCAN+rVV10 is usually too narrow, so it needn't be nearer the real one than the gap without."], "caution": "The crystal's structure or ground state is in some doubt; see the notes after the results.", "values": {"filled_shells": {"Pd 4d": {"electrons_per_atom": 9.1, "centre_eV": -2.04, "lower_mark_eV": -3.9, "upper_mark_eV": -0.5}, "H 1s": {"electrons_per_atom": 0.7, "centre_eV": -4.84, "lower_mark_eV": -5.1, "upper_mark_eV": -3.5}, "I 5p": {"electrons_per_atom": 5.0, "centre_eV": -1.98, "lower_mark_eV": -4.6, "upper_mark_eV": -0.4}}, "shares_within_0.3_eV_of_the_valence_band_top_percent": {"I 5p": 83, "Pd 4d": 15, "the rest": 2}, "shares_within_0.3_eV_of_the_conduction_band_bottom_percent": {"I 5p": 66, "Pd 4d": 30, "the rest": 5}, "shares_of_the_highest_filled_state_percent": {"I 5p": 87, "Pd 4d": 11, "the rest": 2}, "shares_of_the_lowest_empty_state_percent": {"I 5p": 67, "Pd 4d": 27, "the rest": 6}}, "structure": {"cell": {"a": 7.764, "b": 7.893, "c": 7.867, "alpha": 86.49, "beta": 65.81, "gamma": 61.33}, "sites": [["Pd", "1a", 0, 0, 0], ["H", "2i", 0.4499, 0.2095, 0.266], ["I", "2i", 0.0343, 0.1335, 0.2754], ["I", "2i", 0.072, 0.2629, 0.8017], ["I", "2i", 0.4504, 0.4179, 0.2788], ["I", "2i", 0.4831, 0.892, 0.238]], "relaxed_in": "r²SCAN+rVV10", "starting_structure": "a calculated one from the Alexandria database"}, "ground_state": {"method": "r²SCAN+rVV10", "program": "our DFT code", "energy_above_hull_meV_per_atom": 37, "magnetic_order": "none"}, "notes_on_the_results": {"notes": ["The remaining notes are on the crystal's structure and ground state.", "The crystal's relaxation moved far from the starting structure."]}, "run_times": {"this_property": ["Our DFT code, r²SCAN+rVV10 single point with density of states (11 atoms, 4×4×4 k-mesh, 576-point k-mesh for the density of states): 44 s on 16 vCPUs (AMD EPYC)."]}}